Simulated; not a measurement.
{"material": "amorphous SiO₂/largely crystalline HfO₂ with an oxide layer of 75% Ho and 25% Ti", "family": "dipole layers between amorphous silica and largely crystalline hafnia", "design": {"dopant": "Ti", "codopant": "Ho", "share": 75}, "added_cations_1e14_per_cm2": {"Ho": 5.44, "Ti": 1.81}, "method": "Learned potentials made this structure. NEP89 quenched the two films, and PET-MAD relaxed them, and then, with every mass set to 25 u, melted the middle of the stack at 5000 K, held it at 3200 K for 4.5 ps, cooled it to 1400 K in 9 ps and then to 100 K, and relaxed it. r²SCAN in our DFT code at 500 eV (PAW, Γ point, dipole correction) then relaxed it for up to 12 steps, towards 0.12 eV/Å. Atoms tagged 0 stayed where the potentials put them, and those tagged 2 moved as one body. The undoped stacks' and crystalline oxides' values were calculated beforehand in our DFT code, with the same PAW files. A threshold shift is the vacuum step of a blank, which is the same stack with a layer of HfO₂, less this stack's. The learned potential is poor for open 4f shells, so it melted Y in place of Ho, and only the DFT relaxation tells the two apart. There Ho is trivalent, with its 4f electrons held in the core, so their levels are left out of the gap.", "check_against_measurements": "This method missed its check: for six elements, differences between mean shifts were 0.32 V off, where 0.25 was allowed and predicting no change gives 0.44. That supports a large change's direction, and not its size. The other quantities are unchecked. No measured shift was compared for Ho. Measured with Ti alone, in other stacks: about +0.25 V for 1 nm of its oxide (Maeng et al., Applied Physics Letters 96, 082905, 2010).", "limits": "There is no silicon channel, gate metal or fixed charge, and the layer was put at the interface by hand. The potentials have no explicit long-range electrostatics. PET-MAD's energies favour large dipoles more than r²SCAN's do, so it probably exaggerates differences between layers. The slab's free faces can set its gap. The melt's height is fixed by an assumed volume for each oxide, which the added thickness mostly repeats.", "note": "This is one small glass. Its step scatters from glass to glass by 0.6 to 1.2 V, depending on the layer, so only the mean of many is a prediction. A state's shares are as our DFT code divides it among the atoms, and another division would give other shares.", "caution": "Some of these results are doubtful; see the notes after them.", "zero_of_the_shifts": "The blank only adds HfO₂ to HfO₂, which should shift nothing, yet its vacuum step lies 0.26 ± 0.05 V from that of the stack with no layer, for an unknown cause. So the zero of these shifts is unsure by about that much, and those from the blank were mostly more negative than the measured ones. This layer's mean shift is negative from the blank and positive from the stack with no layer, so the calculation doesn't show which way it moves a threshold.", "threshold_shift_of_all_cells_V": {"mean": -0.199, "standard_error": 0.074, "cells": 127, "mean_from_the_stack_with_no_layer": 0.061}, "r2SCAN": {"vacuum_step_hafnia_less_silica_eV": 0.048, "slab_gap_eV": 3.595, "highest_filled_state_shares": {"O": 0.94, "Si": 0.0, "Hf": 0.02, "Ho": 0.01, "Ti": 0.02}, "lowest_empty_state_shares": {"O": 0.31, "Si": 0.01, "Hf": 0.04, "Ho": 0.08, "Ti": 0.56}, "threshold_shift_V": -1.641, "largest_force_left_eV_per_angstrom": 0.117, "dopants": {"Ho": {"effective_coordination_number": 5.53, "oxygen_bond_angstrom": 2.236, "share_of_its_oxygens_on_Si": 0.04, "share_of_its_oxygens_on_Hf": 0.85}, "Ti": {"effective_coordination_number": 3.94, "oxygen_bond_angstrom": 1.847, "share_of_its_oxygens_on_Si": 0.0, "share_of_its_oxygens_on_Hf": 0.62}}, "Si_O_Si_bridges": 47, "oxygens_on_one_Si": 2, "O_O_bonds": 0}, "structure_from_the_learned_potentials": {"cell_angstrom": [10.5, 10.5, 29.0], "elements": "O O O Si O O Si O O Si Si Si O O Si Si O Si O Si O Si Si Si O O Si O Si O O O Si Si O O Si O O Si O O Si O O O O O O O O O O Si O Si Si O O Si O O O O O O O O Si O O O O O O O Hf Hf Hf Hf Hf Hf O Hf O Hf O O O O Hf O Hf O O O Hf O O Hf O O O O O O Hf Hf O O O O Hf Hf O O O O O O O O O O Hf O O O O O Hf Hf Hf Hf O Hf O Hf O O O O O Hf O Ho Ti O Ho Ho Ho O O Ho O O Ti O O O O O O Ho O", "tags": "100100001000001110111101111100100010100001000010111100110001100001110101211222212111111212221122221122111111212121212111212221212211222212121221111111111111111111111", "positions_angstrom": [[1.347, 10.235, 12.669], [1.394, 6.51, 7.394], [8.62, 4.161, 5.137], [0.378, 6.606, 11.025], [8.257, 10.079, 8.676], [5.277, 7.773, 5.609], [3.845, 8.242, 6.177], [9.301, 0.424, 6.575], [5.042, 8.274, 10.193], [4.896, 7.31, 8.887], [1.675, 0.043, 8.762], [8.517, 4.153, 8.265], [9.757, 8.275, 7.308], [2.667, 0.768, 7.725], [8.382, 9.963, 10.334], [7.014, 2.253, 11.014], [5.666, 2.359, 11.93], [6.628, 7.547, 6.462], [4.22, 5.951, 9.568], [2.648, 0.119, 11.809], [4.03, 2.253, 9.875], [7.426, 7.569, 12.316], [4.367, 3.67, 6.18], [4.644, 8.217, 11.777], [9.94, 10.018, 10.823], [9.794, 5.533, 11.683], [8.323, 4.966, 11.182], [0.394, 7.866, 12.061], [2.022, 5.938, 6.012], [6.277, 7.185, 8.029], [7.876, 8.57, 11.068], [3.202, 4.806, 6.045], [3.911, 0.792, 6.715], [8.727, 9.536, 7.226], [6.536, 2.603, 9.489], [3.847, 7.892, 7.78], [10.469, 9.469, 12.277], [3.892, 2.138, 5.757], [4.679, 3.568, 7.769], [0.535, 7.675, 8.115], [0.061, 2.708, 6.306], [8.028, 3.41, 11.566], [7.195, 4.681, 5.807], [7.486, 8.92, 6.395], [1.434, 8.998, 8.359], [0.747, 5.16, 5.295], [8.314, 7.406, 13.648], [3.81, 9.864, 5.934], [10.486, 7.109, 9.546], [7.611, 0.753, 10.983], [5.941, 8.131, 12.733], [3.733, 4.216, 11.651], [7.202, 4.192, 7.345], [10.064, 4.243, 5.956], [7.233, 6.05, 11.694], [3.402, 5.658, 10.945], [5.148, 2.332, 8.697], [7.341, 6.294, 5.746], [0.371, 0.977, 8.561], [4.139, 2.626, 11.445], [2.286, 0.052, 10.245], [2.702, 7.331, 5.422], [9.688, 4.899, 7.408], [8.979, 2.593, 8.382], [5.714, 4.137, 5.329], [1.799, 5.826, 10.865], [3.141, 1.617, 12.212], [8.322, 5.004, 9.586], [9.943, 1.676, 7.43], [3.804, 9.528, 12.152], [5.21, 1.019, 7.711], [3.197, 7.594, 15.085], [10.088, 0.843, 23.863], [10.154, 10.074, 16.296], [10.152, 1.814, 19.886], [1.339, 3.236, 21.847], [3.092, 4.654, 22.328], [1.339, 1.991, 23.435], [8.345, 7.236, 23.438], [10.055, 5.657, 18.504], [6.591, 4.655, 22.328], [8.361, 2.909, 19.694], [2.712, 5.272, 16.468], [8.343, 8.22, 19.751], [1.288, 6.937, 18.06], [3.059, 0.296, 18.34], [6.537, 7.138, 19.945], [8.35, 8.485, 21.856], [6.556, 4.349, 20.179], [1.341, 5.764, 22.048], [10.092, 9.9, 22.341], [1.343, 8.485, 21.855], [1.371, 2.885, 19.75], [10.124, 7.082, 20.022], [10.095, 8.532, 23.818], [3.09, 8.534, 23.811], [8.34, 1.989, 23.433], [3.089, 3.286, 23.803], [10.08, 5.024, 16.435], [3.037, 5.675, 18.395], [10.09, 3.285, 23.808], [4.84, 0.515, 22.044], [10.122, 9.645, 20.178], [8.426, 6.827, 18.163], [6.614, 9.619, 20.198], [1.06, 5.006, 14.169], [4.853, 8.25, 19.762], [9.783, 5.827, 14.548], [4.842, 5.768, 22.04], [1.42, 1.658, 17.922], [6.588, 3.285, 23.799], [4.754, 4.22, 18.045], [3.089, 9.902, 22.337], [8.782, 9.115, 15.215], [3.095, 6.091, 23.856], [4.664, 1.631, 17.746], [8.343, 0.512, 22.049], [10.006, 4.377, 20.164], [6.891, 9.351, 15.862], [1.338, 9.56, 18.281], [3.09, 0.845, 23.859], [1.304, 4.296, 18.329], [1.338, 0.513, 22.05], [4.838, 3.242, 21.845], [6.59, 9.903, 22.337], [6.543, 1.877, 19.772], [6.592, 6.092, 23.856], [3.155, 4.4, 20.139], [8.346, 3.236, 21.847], [8.343, 5.765, 22.044], [10.067, 0.33, 18.326], [4.846, 2.976, 19.762], [4.839, 1.991, 23.429], [4.844, 7.238, 23.435], [10.091, 6.09, 23.861], [10.092, 4.651, 22.333], [3.143, 1.825, 19.859], [1.342, 7.237, 23.439], [9.879, 2.51, 15.755], [6.593, 8.534, 23.808], [3.089, 9.654, 20.16], [4.842, 8.49, 21.852], [6.588, 0.845, 23.857], [1.321, 8.219, 19.801], [3.706, 3.293, 15.252], [6.589, 5.661, 18.417], [8.563, 3.541, 16.2], [8.378, 4.219, 18.11], [6.711, 0.316, 18.23], [4.785, 8.635, 16.184], [3.099, 5.555, 14.435], [3.104, 10.021, 16.422], [8.262, 4.602, 14.719], [1.43, 8.563, 16.278], [8.501, 1.633, 18.012], [8.474, 9.521, 18.249], [4.918, 3.012, 16.543], [3.095, 7.117, 19.901], [9.414, 9.786, 13.432], [10.085, 7.574, 15.468], [3.848, 6.786, 12.063], [4.844, 9.562, 18.23], [4.734, 6.947, 17.869], [1.311, 3.466, 16.239], [6.65, 3.003, 16.181]]}, "structure_after_r2SCAN": {"cell_angstrom": [10.5, 10.5, 29.0], "elements": "O O O Si O O Si O O Si Si Si O O Si Si O Si O Si O Si Si Si O O Si O Si O O O Si Si O O Si O O Si O O Si O O O O O O O O O O Si O Si Si O O Si O O O O O O O O Si O O O O O O O Hf Hf Hf Hf Hf Hf O Hf O Hf O O O O Hf O Hf O O O Hf O O Hf O O O O O O Hf Hf O O O O Hf Hf O O O O O O O O O O Hf O O O O O Hf Hf Hf Hf O Hf O Hf O O O O O Hf O Ho Ti O Ho Ho Ho O O Ho O O Ti O O O O O O Ho O", "tags": "100100001000001110111101111100100010100001000010111100110001100001110101211222212111111212221122221122111111212121212111212221212211222212121221111111111111111111111", "positions_angstrom": [[1.431, 10.111, 12.626], [1.394, 6.51, 7.394], [8.62, 4.161, 5.137], [0.416, 6.548, 10.926], [8.257, 10.079, 8.676], [5.277, 7.773, 5.609], [3.845, 8.242, 6.177], [9.301, 0.424, 6.575], [5.07, 8.299, 10.15], [4.896, 7.31, 8.887], [1.675, 0.043, 8.762], [8.517, 4.153, 8.265], [9.757, 8.275, 7.308], [2.667, 0.768, 7.725], [8.417, 9.949, 10.321], [7.025, 2.222, 11.009], [5.667, 2.313, 11.916], [6.628, 7.547, 6.462], [4.273, 5.908, 9.463], [2.691, 0.14, 11.786], [4.032, 2.265, 9.874], [7.457, 7.582, 12.28], [4.367, 3.67, 6.18], [4.659, 8.253, 11.73], [10.011, 9.926, 10.7], [9.836, 5.506, 11.62], [8.326, 4.938, 11.209], [0.448, 7.784, 11.994], [2.022, 5.938, 6.012], [6.277, 7.185, 8.029], [7.861, 8.567, 11.014], [3.202, 4.806, 6.045], [3.911, 0.792, 6.715], [8.727, 9.536, 7.226], [6.541, 2.574, 9.482], [3.847, 7.892, 7.78], [10.527, 9.418, 12.174], [3.892, 2.138, 5.757], [4.679, 3.568, 7.769], [0.535, 7.675, 8.115], [0.061, 2.708, 6.306], [8.024, 3.383, 11.553], [7.195, 4.681, 5.807], [7.486, 8.92, 6.395], [1.434, 8.998, 8.359], [0.747, 5.16, 5.295], [8.386, 7.458, 13.565], [3.81, 9.864, 5.934], [10.435, 7.096, 9.501], [7.672, 0.745, 10.978], [5.939, 8.083, 12.707], [3.795, 4.26, 11.58], [7.202, 4.192, 7.345], [10.064, 4.243, 5.956], [7.251, 6.056, 11.67], [3.4, 5.643, 10.794], [5.148, 2.332, 8.697], [7.341, 6.294, 5.746], [0.371, 0.977, 8.561], [4.148, 2.637, 11.45], [2.308, 0.061, 10.228], [2.702, 7.331, 5.422], [9.688, 4.899, 7.408], [8.979, 2.593, 8.382], [5.714, 4.137, 5.329], [1.811, 5.775, 10.614], [3.091, 1.663, 12.193], [8.323, 4.976, 9.599], [9.943, 1.676, 7.43], [3.927, 9.63, 12.075], [5.21, 1.019, 7.711], [3.554, 7.68, 14.502], [10.515, 0.96, 23.138], [10.673, 10.259, 15.655], [10.59, 1.945, 19.189], [1.766, 3.353, 21.122], [3.519, 4.77, 21.604], [1.766, 2.108, 22.71], [8.772, 7.352, 22.713], [10.481, 5.764, 17.812], [7.018, 4.771, 21.603], [8.773, 3.012, 18.989], [3.087, 5.302, 15.866], [8.764, 8.34, 19.008], [1.731, 7.042, 17.379], [3.498, 0.407, 17.655], [6.979, 7.243, 19.225], [8.777, 8.602, 21.131], [6.975, 4.469, 19.456], [1.768, 5.881, 21.323], [10.519, 10.016, 21.616], [1.77, 8.602, 21.13], [1.809, 2.992, 19.061], [10.53, 7.209, 19.296], [10.522, 8.649, 23.093], [3.517, 8.65, 23.086], [8.767, 2.105, 22.708], [3.516, 3.403, 23.079], [10.515, 5.062, 15.792], [3.462, 5.784, 17.732], [10.516, 3.401, 23.084], [5.267, 0.632, 21.32], [10.501, 9.767, 19.425], [8.834, 6.939, 17.405], [7.094, 9.733, 19.426], [1.458, 5.21, 13.542], [5.282, 8.346, 19.056], [10.181, 5.978, 14.028], [5.269, 5.885, 21.315], [1.839, 1.779, 17.214], [7.015, 3.402, 23.074], [5.219, 4.317, 17.307], [3.516, 10.019, 21.612], [9.087, 9.163, 15.121], [3.522, 6.208, 23.132], [5.11, 1.724, 17.047], [8.77, 0.628, 21.324], [10.394, 4.505, 19.455], [7.149, 9.65, 15.416], [1.795, 9.674, 17.59], [3.517, 0.962, 23.135], [1.698, 4.401, 17.668], [1.765, 0.63, 21.325], [5.265, 3.358, 21.12], [7.017, 10.019, 21.612], [6.962, 1.987, 19.053], [7.019, 6.208, 23.131], [3.594, 4.51, 19.42], [8.773, 3.353, 21.122], [8.77, 5.881, 21.32], [10.531, 0.473, 17.634], [5.296, 3.085, 19.046], [5.266, 2.108, 22.704], [5.27, 7.354, 22.71], [10.518, 6.206, 23.136], [10.519, 4.768, 21.608], [3.582, 1.941, 19.139], [1.769, 7.353, 22.714], [10.3, 2.601, 15.046], [7.02, 8.65, 23.084], [3.512, 9.77, 19.463], [5.268, 8.607, 21.128], [7.015, 0.962, 23.132], [1.751, 8.328, 19.089], [4.078, 3.37, 14.576], [7.012, 5.765, 17.715], [8.961, 3.594, 15.516], [8.759, 4.314, 17.4], [7.11, 0.412, 17.494], [5.154, 8.758, 15.529], [3.487, 5.623, 13.905], [3.54, 10.17, 15.717], [8.661, 4.706, 14.082], [1.866, 8.716, 15.587], [8.921, 1.71, 17.333], [8.931, 9.566, 17.37], [5.339, 3.085, 15.836], [3.524, 7.237, 19.222], [9.426, 9.8, 13.229], [10.502, 7.678, 15.017], [3.797, 6.847, 11.844], [5.233, 9.668, 17.553], [5.16, 7.047, 17.187], [1.713, 3.518, 15.606], [7.062, 3.021, 15.442]]}, "notes_on_the_results": {"known_limit": "Where our DFT code holds a lanthanide's 4f shell in the core, it uses pslibrary's PAW files with an added f projector. That projector was set by agreement with VASP, so a repeat in VASP isn't wholly independent. "}, "run_times": ["melt and quench of 2 cells with the learned potential PET-MAD, 64 runs (165 atoms): 2,099 to 6,058 s each on 4 vCPUs (AMD EPYC, Intel Xeon).", "r²SCAN relaxation in our DFT code, 128 runs (165 atoms): 140 to 911 s each on 16 vCPUs (AMD EPYC, Intel Xeon).", "HSE06 single point in our DFT code, 4 runs (165 atoms): 481 to 736 s each on 16 vCPUs (AMD EPYC)."]}